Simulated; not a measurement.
{"formula": "HgSe", "space_group": "Fm-3m", "property": "phonon spectrum", "method": {"name": "harmonic phonons by finite displacements in r²SCAN", "program": "Our DFT code for the forces and phonopy 4.13 for the interpolation, with our own scripts for the force constants and sums", "known_error": "In our tests of r²SCAN, 11 of 136 crystals with a measured structure had an imaginary mode, and in 7 crystals whose lowest mode was at 20i to 73i cm⁻¹, VASP's lay within 9 cm⁻¹ of it."}, "notes": ["The force constants are from frozen waves at 6 distinct wavevectors, on a superlattice that is at least 11 Å across.", "The electrons are smeared by 0.15 eV, which weakens any anomaly that comes from the Fermi surface.", "The zone's boundary is listed only where a wave doubles the cell.", "In a metal an imaginary mode can depend on the functional: in our test on a compound without moments, one of about 70i cm⁻¹ in r²SCAN was a real 75 in PBEsol.", "The k-points can move a metal's low modes far: in our tests a denser mesh raised one by half in one metal, and made a large imaginary one real in another.", "The dispersion's lines are in the reciprocal axes of the conventional cell, and run from Γ up to the wave that doubles the primitive cell. A point with * is interpolated, which is least sure for the lowest branches, and can make a real mode imaginary.", "A negative frequency is an imaginary one.", "The values leave out spin–orbit coupling.", "The remaining notes are on the crystal's structure and ground state.", "A real form can lie above another if it is made at high pressure or temperature. DFT can also misrank two forms, as r²SCAN puts rutile above anatase, and hcp Co above bcc."], "caution": "Some of these results are doubtful; see the notes after them.", "values": {"has_imaginary_modes": true, "most_imaginary_frequency_cm-1": -80, "most_imaginary_at": "L", "highest_frequency_cm-1": 158, "optical_frequencies_at_gamma_cm-1": [90, 90, 90], "frequencies_at_zone_boundary_cm-1": {"L": [-80, -80, 64, 64, 97, 140], "X": [36, 36, 50, 123, 123, 158]}, "dispersion_cm-1": {"(ζ, 0, 0)": {"ζ = 0": [0, 0, 0, 90, 90, 90], "ζ = 1/4*": [19, 19, 35, 90, 96, 96], "ζ = 1/2": [30, 30, 72, 96, 108, 108], "ζ = 3/4*": [34, 34, 64, 119, 119, 137], "ζ = 1": [36, 36, 50, 123, 123, 158]}, "(ζ, ζ, 0)": {"ζ = 0": [0, 0, 0, 90, 90, 90], "ζ = 1/4*": [-37, 26, 55, 71, 101, 111], "ζ = 1/2": [-72, 41, 64, 84, 123, 126], "ζ = 3/4*": [30, 48, 65, 88, 127, 149], "ζ = 1": [36, 36, 50, 123, 123, 158]}, "(ζ, ζ, ζ)": {"ζ = 0": [0, 0, 0, 90, 90, 90], "ζ = 1/8*": [-8, -8, 37, 86, 86, 104], "ζ = 1/4*": [-32, -32, 67, 72, 72, 128], "ζ = 3/8*": [-66, -66, 65, 65, 89, 139], "ζ = 1/2": [-80, -80, 64, 64, 97, 140]}}, "density_of_states": {"bin_width_cm-1": 10, "percent_of_modes": [0, 1, 3, 8, 8, 5, 14, 7, 8, 5, 4, 4, 6, 5, 8, 1], "percent_imaginary": 11.2}, "mean_frequency_cm-1": null, "zero_point_energy_meV_per_atom": null, "vibrational_entropy_J_per_K_mol_atoms": null, "isochoric_heat_capacity_J_per_K_mol_atoms": null}, "measured": ["Measured on HgSe (F-43m): highest zone-centre phonon 132 cm⁻¹ (far-infrared reflectivity)."], "structure": {"cell": {"a": 5.738}, "sites": [["Hg", "4a", 0, 0, 0], ["Se", "4b", 0.5, 0.5, 0.5]], "relaxed_in": "r²SCAN", "starting_structure": "a calculated one from the Materials Project"}, "ground_state": {"method": "r²SCAN", "program": "our DFT code", "energy_above_hull_meV_per_atom": 144, "magnetic_order": "none"}, "notes_on_the_results": {"notes": ["The imaginary modes weren't calculated again with more k-points, although too few can make one where the bands are steep.", "There are imaginary modes at 2 of the 6 wavevectors that were calculated. The lowest calculated mode is 80i cm⁻¹ at L. It has 100% of its kinetic energy on Se, and moves the atoms mostly across the wavevector. Se moves furthest. So the crystal, as calculated, would distort at 0 K, unless zero-point motion prevents it. Heat can make such a structure stable, which harmonic phonons can't show.", "The sums over the modes don't count as values, since they need every mode to be real. With every imaginary mode, which is 11.2% of all, taken as a real one of the same size, the sums over the zone give a mean frequency of 78 cm⁻¹, a zero-point energy of 14.5 meV per atom, and at 298 K an entropy of 53.0 and a heat capacity of 24.6 J/(K·mol of atoms).", "The remaining notes are on the crystal's structure and ground state.", "The crystal lies 144 meV per atom above another structure of this formula, one from the Materials Project in space group P3_221.", "Another structure of this formula, a measured one (COD 9000047) in space group F-43m, lies 139 meV per atom below the crystal."]}, "run_times": {"this_property": ["Our DFT code, r²SCAN single point (2 atoms, 6,912 k-points): 13 s on 4 vCPUs (AMD EPYC).", "Our DFT code, r²SCAN single point, 8 runs: from 22 s (2 atoms, 6,912 k-points) to 1.8 min (8 atoms, 1,728 k-points) on 16 vCPUs, summing to 6.5 min.", "phonopy, phonon spectrum and thermal properties from given force constants (2 atoms): 2 s on 4 vCPUs (AMD EPYC).", "phonopy, phonon density of states from given force constants (2 atoms): 2 s on 4 vCPUs (AMD EPYC).", "phonopy, phonon dispersion from given force constants (2 atoms): 2 s on 4 vCPUs (AMD EPYC).", "Together these used 1.7 vCPU-hours."]}}